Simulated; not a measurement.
{"formula": "RuIrSb6", "space_group": "C2/m", "property": "Bader charges", "method": {"name": "r²SCAN+rVV10, with Bader's analysis of the density", "program": "our DFT code", "known_error": "In our tests on over 100 crystals, our DFT code's and VASP's mean charges of an element differed by 0.01 e in the median, and by about 0.3 e at most, in perchlorates, where our DFT code's match a calculation with all the electrons."}, "notes": ["Sites are numbered by element in the order of the structure's list, and are given only where an element's atoms differ by 0.05 e or more.", "A Bader charge is not an oxidation state: in a salt it's usually smaller, and in an alloy it also counts how the atoms share the space.", "Our own script averages the atoms' charges, and gives any maximum of the density on a bond between two like atoms of a non-metal or metalloid to those atoms.", "Electrons between the atoms, as in an electride, count as an atom's unless the density has a maximum there.", "The values leave out spin–orbit coupling."], "values": {"mean_charges_e": {"Ru": -0.5, "Ir": -0.89, "Sb": 0.23}, "charges_of_unlike_sites_e": {"Sb1": 0.29, "Sb2": 0.18, "Sb3": 0.23, "Sb4": 0.23}, "mean_basin_volumes_Å3": {"Ru": 19.7, "Ir": 22.8, "Sb": 26.1}}, "structure": {"cell": {"a": 13.116, "b": 9.285, "c": 9.287, "beta": 134.86}, "sites": [["Ru", "4e", 0.25, 0.25, 0], ["Ir", "4f", 0.25, 0.25, 0.5], ["Sb", "4i", 0.1584, 0, 0.5046], ["Sb", "4i", 0.1605, 0, 0.8166], ["Sb", "8j", 0.0019, 0.3452, 0.6613], ["Sb", "8j", 0.1546, 0.1598, 0.1532]], "relaxed_in": "r²SCAN+rVV10", "starting_structure": "a calculated one from the Alexandria database"}, "ground_state": {"method": "r²SCAN+rVV10", "program": "our DFT code", "energy_above_hull_meV_per_atom": 43, "magnetic_order": "none"}, "run_times": {"this_property": ["Our DFT code, r²SCAN+rVV10 single point with Bader charges (16 atoms, 6×6×6 k-mesh): 31 s on 16 vCPUs (AMD EPYC)."]}}